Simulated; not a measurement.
{"formula": "Rb2Y2SnS6", "space_group": "C2/m", "property": "orbital make-up of the electronic states", "method": {"name": "r²SCAN+rVV10, with Löwdin's projections of the states", "program": "our DFT code", "known_error": "In our tests on 61 crystals, our DFT code and VASP agreed within 0.05 eV on a centre and 1 point on a share nine times in ten, but another choice of orbitals often changes a share by 10 to 60% of itself, and typically moves a centre by 0.1 eV, or by 0.3 for an early metal's d and 0.7 for a metal's p."}, "notes": ["Our DFT code projects the states on free atoms' orbitals, made orthogonal by Löwdin's method, and our own script averages over energy, so counts and shares are approximate.", "A shell's centre is the mean energy of the middle 80% of its filled states, over all its element's atoms, and its marks are the means around their 10% and 90% points. Its count includes its share of the bonds, so a formally empty shell has one too.", "Energies are from the valence-band top, and states are counted down to −17 eV. A shell may have gaps between its marks, so its centre is a mean and needn't be a level. Weight in a distant band can pull a mark far out, and the centre too.", "The shares of the highest filled and the lowest empty state are means over any states that are degenerate with them. Those within 0.3 eV can differ, since a flatter band nearby can outweigh that state.", "The rest of the states lies in shells that aren't named, such as most elements' outer s, or in no orbital, as between the atoms. Most metals' empty p shells aren't projected on, so their neighbours' counts and shares take in part of that weight.", "The d shell of Y is wide enough to take in part of the neighbours' states, so its weight in the filled states can be too high.", "These states are calculated without spin–orbit coupling, which would split Rb 4p and Sn 5p.", "The remaining notes are on the crystal's structure and ground state.", "The gap in r²SCAN+rVV10 is typically 20 to 30% too narrow, by our tests."], "values": {"filled_shells": {"Rb 4p": {"electrons_per_atom": 6.0, "centre_eV": -10.02, "lower_mark_eV": -10.5, "upper_mark_eV": -9.8}, "Y 4d": {"electrons_per_atom": 1.7, "centre_eV": null, "lower_mark_eV": null, "upper_mark_eV": -0.8}, "Sn 5s": {"electrons_per_atom": 1.1, "centre_eV": -7.24, "lower_mark_eV": -12.4, "upper_mark_eV": -5.9}, "Sn 5p": {"electrons_per_atom": 1.9, "centre_eV": null, "lower_mark_eV": null, "upper_mark_eV": -2.4}, "S 3p": {"electrons_per_atom": 4.9, "centre_eV": -1.37, "lower_mark_eV": -3.2, "upper_mark_eV": -0.3}}, "shares_within_0.3_eV_of_the_valence_band_top_percent": {"S 3p": 95, "Y 4d": 2, "the rest": 3}, "shares_within_0.3_eV_of_the_conduction_band_bottom_percent": {"Y 4d": 33, "Sn 5s": 30, "S 3p": 30, "the rest": 6}, "shares_of_the_highest_filled_state_percent": {"S 3p": 95, "Y 4d": 2, "Sn 5p": 1, "the rest": 2}, "shares_of_the_lowest_empty_state_percent": {"Y 4d": 38, "Sn 5s": 29, "S 3p": 26, "the rest": 7}}, "structure": {"cell": {"a": 6.804, "b": 11.72, "c": 8.138, "beta": 106.76}, "sites": [["Rb", "4g", 0, 0.1712, 0], ["Y", "4h", 0, 0.3329, 0.5], ["Sn", "2c", 0, 0, 0.5], ["S", "4i", 0.2489, 0, 0.3138], ["S", "8j", 0.2242, 0.1582, 0.6886]], "relaxed_in": "r²SCAN+rVV10", "starting_structure": "a calculated one from the Alexandria database"}, "ground_state": {"method": "r²SCAN+rVV10", "program": "our DFT code", "energy_above_hull_meV_per_atom": 25, "magnetic_order": "none"}, "notes_on_the_results": {"notes": ["Part of Y 4d lies far down, among the s bands, which pull its lower mark down to −11.3 eV, and can pull its centre too, which comes out at −2.90 eV, so neither is given as a value.", "Part of Sn 5p lies far down, among the s bands, which pull its lower mark down to −11.5 eV, and can pull its centre too, which comes out at −5.33 eV, so neither is given as a value.", "The highest energy at which Rb 4p holds most of the states is −9.75 eV, and the next band begins 3.65 eV above that."]}, "run_times": {"this_property": ["Our DFT code, r²SCAN+rVV10 single point with density of states (11 atoms, 100 k-points, 700-point k-mesh for the density of states): 27 s on 16 vCPUs (Intel Xeon)."]}}